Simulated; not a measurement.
{"conductor": "NiAl (CsCl type)", "boundary": "Σ3 (112)[1-10] symmetric tilt boundary", "disorientation_deg": 60.0, "guest": "Zn in place of Ni", "series": ["The resistance that guests add to the Σ3 (112)[1-10] symmetric tilt boundary of NiAl (CsCl type)", "The resistance that Zn adds to conductors' grain boundaries"], "method": "Landauer transmission at zero bias between two semi-infinite perfect crystals, from plane-wave PAW DFT in our DFT code, in r²SCAN, PBEsol and LAK (the meta-GGA of Lebeda, Aschebrock and Kümmel), all on one structure. The junction's potential comes from a slab of 86 atoms, with about 15 Å or more of each crystal, k-points that span 38 Å or more, a Gaussian smearing of 0.1 eV and no search for lower electronic states. Each crystal's potential comes from a bulk run of its own. The plane waves fade out smoothly around 480 eV in r²SCAN, 360 eV in PBEsol and 570 eV in LAK. The conductance per area, G, is averaged over the electrons' energies at 300 K, with the atoms at rest, and is summed over 1,328 inequivalent k-points in r²SCAN, which the program refined. With G₁ and G₂ the perfect crystals' ballistic conductances, the specific resistance is 1/G − (1/G₁ + 1/G₂)/2, a formula that takes the arriving electrons' directions to be randomised. 1 fΩ m² is 10⁻¹⁵ Ω m². Those sizes and methods are of the cell with 4.98 guests per nm². The clean boundary has the same cutoffs, in its own repeat.", "structure_found_by": "The clean boundary is flat, ordered and at 0 K. 1,011 trials on interatomic potentials, ranked by the learned potential PET-MAD, proposed its forms, at the crystal's own composition. r²SCAN relaxed the best in a periodic bicrystal, whose boundaries are about 13 Å apart, and this is the lowest that ended soundly, or the simplest that ties with it. It was then set between two perfect crystals at r²SCAN's lattice, which were held at the offset of that bicrystal's grains, and r²SCAN relaxed the 20 Å between them again, in a slab with about 7 Å or more of each. At 1.24 guests per nm², a learned potential proposed the guest's sites, r²SCAN relaxed 4 of them, and the lowest sound one was taken. Each denser cell starts from that site in a smaller repeat, with no new search, so it needn't be the lowest form at its coverage, and whether it would form wasn't calculated. Every cell was relaxed as a bicrystal with guests at one of its two boundaries, whose grains could part and slide, and then between perfect crystals as the clean one was. The guests are an ordered array, and not a random one. The dilute guest had no moment over 0.1 μB, so no cell has spin.", "tests": "On 15 ordered grain boundaries in 11 conductors, 25 Å of each crystal in the slab changed the resistance by at most 0.5%. Relaxing a region about 10 Å thicker around each of those boundaries changed its resistance by at most 2%. As a second code, SIESTA with TBtrans repeated 200 of our smaller ordered boundaries in PBEsol, on the same structures and by the same formula. Of those, 95 had a guest, and 183 were drawn at random. It gave no result on 2 more. Our DFT code's whole resistance differed from SIESTA's by a median 1.3%, and by at most 20%. In seven null tests, in which the guest was the host's own atom in a shaken supercell, the resistance came within 1.5% of the clean boundary's, and our margin for a real change is twice that. Without the refined run, what the guests add in the main method moved by a median 0.2% of the clean boundary's resistance, and by at most 3%, in 51 cells of 19 cases. A null test at copper's coherent twin was then 3.6% off, so without that run the margin is 7% at a boundary that reflects under a tenth.", "lab_check": "We found no usable measurement of what a known amount of an impurity adds to a boundary's resistance. On elemental metals' clean boundaries this method missed its lab check, as in earlier studies, since real polycrystals resisted up to several times as much.", "the_dilute_site": {"about": "In r²SCAN, PBEsol and RPBE, on r²SCAN's structures, scaled to each method's lattice, at a fixed length and at 0 K. A negative energy favours the boundary over the guest's lowest such site in the bulk. In 20 tests, twice the area moved such an energy by about 0.04 eV on average (3 to 6% of the mean size), and by 0.2 eV at most. The lab check above isn't of these energies.", "sort": "in place of Ni", "distance_from_the_boundary's_plane_A": 1.13, "segregation_energy_eV": {"r²SCAN": -0.34, "PBEsol": -0.33, "RPBE": -0.32}}, "by_coverage": [{"guests_per_nm2": 1.24, "guests'_spacing_along_their_rows_and_between_those_A": [9.5, 8.5], "doubts": ["Some of these results are doubtful; see the notes after them."], "results": {"r²SCAN": {"specific_resistance_fOhm_m2": 0.31, "conductance_per_fOhm_m2": 0.791, "perfect_crystal's_ballistic_conductance_per_fOhm_m2": 1.05, "percent_of_channels_reflected": 24.5, "program's_estimate_of_the_k_sum's_error_in_the_conductance_percent": 0.5}, "PBEsol": {"specific_resistance_fOhm_m2": 0.298, "conductance_per_fOhm_m2": 0.8002, "perfect_crystal's_ballistic_conductance_per_fOhm_m2": 1.05, "percent_of_channels_reflected": 23.9, "program's_estimate_of_the_k_sum's_error_in_the_conductance_percent": 0.6}, "LAK": {"specific_resistance_fOhm_m2": 0.326, "conductance_per_fOhm_m2": 0.7799, "perfect_crystal's_ballistic_conductance_per_fOhm_m2": 1.05, "percent_of_channels_reflected": 25.4, "program's_estimate_of_the_k_sum's_error_in_the_conductance_percent": 0.7}}, "clean_boundary's_specific_resistance_fOhm_m2": {"r²SCAN": 0.291, "PBEsol": 0.281, "LAK": 0.306}, "added_resistance_fOhm_m2": {"r²SCAN": 0.019, "PBEsol": 0.018, "LAK": 0.02}, "added_as_percent_of_the_clean": {"r²SCAN": 7, "PBEsol": 6, "LAK": 7}, "agreement": "All 3 methods with a value have it raise the resistance, by 6% to 7%.", "in_r²SCAN": {"guest's_neighbours_within_1.25_times_its_shortest_bonds_A": {"Ni": [2.41, 2.78, 2.78, 2.89, 2.9, 2.91], "Al": [2.53, 2.57, 2.57, 2.59, 2.59, 2.61, 2.64]}, "widening_over_the_clean_boundary_A": 0.01, "grains'_slide_from_the_start_A": 0.0, "largest_change_in_a_distance_under_3.5_A_from_the_start_A": 0.01, "guest's_Bader_charge_e": "left out, as the program doubted its basins"}, "notes_on_the_results": {"doubts": ["In r²SCAN and PBEsol and LAK this cell or the clean one lacks the second, refined self-consistent run, so their difference is less sure."]}}, {"guests_per_nm2": 2.49, "guests'_spacing_along_their_rows_and_between_those_A": [6.4, 6.3], "doubts": ["Some of these results are doubtful; see the notes after them."], "results": {"r²SCAN": {"specific_resistance_fOhm_m2": 0.324, "conductance_per_fOhm_m2": 0.7815, "perfect_crystal's_ballistic_conductance_per_fOhm_m2": 1.05, "percent_of_channels_reflected": 25.3, "program's_estimate_of_the_k_sum's_error_in_the_conductance_percent": 0.4}, "PBEsol": {"specific_resistance_fOhm_m2": 0.311, "conductance_per_fOhm_m2": 0.7912, "perfect_crystal's_ballistic_conductance_per_fOhm_m2": 1.05, "percent_of_channels_reflected": 24.6, "program's_estimate_of_the_k_sum's_error_in_the_conductance_percent": 0.5}, "LAK": {"specific_resistance_fOhm_m2": 0.34, "conductance_per_fOhm_m2": 0.7709, "perfect_crystal's_ballistic_conductance_per_fOhm_m2": 1.04, "percent_of_channels_reflected": 26.2, "program's_estimate_of_the_k_sum's_error_in_the_conductance_percent": 0.5}}, "clean_boundary's_specific_resistance_fOhm_m2": {"r²SCAN": 0.291, "PBEsol": 0.281, "LAK": 0.306}, "added_resistance_fOhm_m2": {"r²SCAN": 0.033, "PBEsol": 0.03, "LAK": 0.034}, "added_as_percent_of_the_clean": {"r²SCAN": 11, "PBEsol": 11, "LAK": 11}, "agreement": "All 3 methods with a value have it raise the resistance, by 11%.", "in_r²SCAN": {"guest's_neighbours_within_1.25_times_its_shortest_bonds_A": {"Ni": [2.42, 2.78, 2.78, 2.9, 2.9, 2.92], "Al": [2.52, 2.58, 2.58, 2.59, 2.59, 2.6, 2.65]}, "widening_over_the_clean_boundary_A": 0.06, "grains'_slide_from_the_start_A": 0.05, "largest_change_in_a_distance_under_3.5_A_from_the_start_A": 0.1, "guest's_Bader_charge_e": "left out, as the program doubted its basins"}, "notes_on_the_results": {"doubts": ["In r²SCAN and PBEsol and LAK this cell or the clean one lacks the second, refined self-consistent run, so their difference is less sure."]}}, {"guests_per_nm2": 4.98, "guests'_spacing_along_their_rows_and_between_those_A": [4.0, 5.0], "doubts": ["Some of these results are doubtful; see the notes after them."], "results": {"r²SCAN": {"specific_resistance_fOhm_m2": 0.387, "conductance_per_fOhm_m2": 0.7458, "perfect_crystal's_ballistic_conductance_per_fOhm_m2": 1.05, "percent_of_channels_reflected": 28.9, "program's_estimate_of_the_k_sum's_error_in_the_conductance_percent": 0.5}, "PBEsol": {"specific_resistance_fOhm_m2": 0.369, "conductance_per_fOhm_m2": 0.7571, "perfect_crystal's_ballistic_conductance_per_fOhm_m2": 1.05, "percent_of_channels_reflected": 28.0, "program's_estimate_of_the_k_sum's_error_in_the_conductance_percent": 0.5}, "LAK": {"specific_resistance_fOhm_m2": 0.407, "conductance_per_fOhm_m2": 0.7338, "perfect_crystal's_ballistic_conductance_per_fOhm_m2": 1.05, "percent_of_channels_reflected": 29.9, "program's_estimate_of_the_k_sum's_error_in_the_conductance_percent": 0.5}}, "clean_boundary's_specific_resistance_fOhm_m2": {"r²SCAN": 0.291, "PBEsol": 0.281, "LAK": 0.306}, "added_resistance_fOhm_m2": {"r²SCAN": 0.096, "PBEsol": 0.089, "LAK": 0.101}, "added_as_percent_of_the_clean": {"r²SCAN": 33, "PBEsol": 32, "LAK": 33}, "agreement": "All 3 methods with a value have it raise the resistance, by 32% to 33%.", "in_r²SCAN": {"guest's_neighbours_within_1.25_times_its_shortest_bonds_A": {"Ni": [2.44, 2.68, 2.68, 2.91, 2.91, 3.07], "Al": [2.47, 2.52, 2.6, 2.6, 2.63, 2.63, 2.72]}, "widening_over_the_clean_boundary_A": 0.14, "grains'_slide_from_the_start_A": 0.27, "largest_change_in_a_distance_under_3.5_A_from_the_start_A": 0.19, "guest's_Bader_charge_e": -0.75}, "notes_on_the_results": {"doubts": ["In r²SCAN and PBEsol and LAK this cell or the clean one lacks the second, refined self-consistent run, so their difference is less sure."]}}], "the_boundary": {"about": "In r²SCAN, for the clean boundary in the periodic bicrystal. A bond joins unlike atoms within 3.1 Å. An atom is disturbed if its neighbours lie, as a root mean square, over a tenth of the shortest bond from their places in either grain.", "lattice_constants_A": [2.864, 2.864, 2.864], "energy_J_m2": 0.427, "excess_volume_A3_per_A2": 0.12, "repeat's_area_A2": 20.1, "the_boundary's_plane_is": "a mirror", "disturbed_atoms_per_nm2": 29.9, "net_bonds_missing_per_nm2": 10.0, "shortest_distances_A": {"bicrystal": {"Al–Al": 2.61, "Al–Ni": 2.43, "Ni–Ni": 2.52}, "bulk": {"Al–Al": 2.86, "Al–Ni": 2.48, "Ni–Ni": 2.86}}}, "structure_at_4.98_guests_per_nm2": {"guest's_place_among_the_atoms_between_counted_from_0": 15, "repeat_in_the_plane_A": [[4.05, 0.0, 0.0], [0.0, 4.9602, 0.0]], "lower_crystal": {"fills_the_heights_below_A": 2.975, "vectors_A": [[4.05, 0.0, 0.0], [0.0, 4.9602, 0.0], [-2.025, 1.6534, 1.1691]], "atoms_A": [["Ni", 1.012, 3.313, 3.559], ["Al", 1.012, 4.14, 5.898]]}, "atoms_between_A": [["Al", 1.012, 0.83, 3.561], ["Ni", 1.012, 3.308, 3.563], ["Al", 3.037, 2.486, 4.73], ["Ni", 3.037, 0.004, 4.726], ["Al", 1.012, 4.14, 5.9], ["Ni", 1.012, 1.658, 5.901], ["Al", 3.037, 0.835, 7.06], ["Ni", 3.037, 3.314, 7.064], ["Ni", 1.012, 0.025, 8.242], ["Al", 1.012, 2.506, 8.245], ["Ni", 3.037, 1.649, 9.393], ["Al", 3.037, 4.123, 9.388], ["Al", 1.012, 0.844, 10.536], ["Ni", 1.012, 3.324, 10.669], ["Al", 3.037, 2.448, 11.688], ["Zn", 3.037, 4.953, 11.976], ["Ni", 1.013, 1.409, 13.01], ["Al", 1.012, 3.846, 13.18], ["Al", 3.038, 2.205, 14.37], ["Ni", 3.038, 4.713, 14.404], ["Ni", 1.013, 3.045, 15.478], ["Al", 1.013, 0.571, 15.483], ["Ni", 3.038, 1.367, 16.664], ["Al", 3.038, 3.857, 16.684], ["Al", 1.013, 2.209, 17.836], ["Ni", 1.013, 4.691, 17.843], ["Ni", 3.038, 3.025, 19.0], ["Al", 3.037, 0.551, 19.012], ["Al", 1.013, 3.866, 20.178], ["Ni", 1.013, 1.387, 20.184], ["Al", 3.038, 2.218, 21.346], ["Ni", 3.038, 4.701, 21.357], ["Al", 1.013, 0.561, 22.519], ["Ni", 1.013, 3.04, 22.516]], "upper_crystal": {"fills_the_heights_above_A": 23.104, "vectors_A": [[-4.05, 0.0, 0.0], [0.0, -4.9602, 0.0], [2.025, -1.6534, 1.1691]], "atoms_A": [["Ni", 1.013, 4.697, 17.843], ["Al", 1.013, 3.87, 20.182]]}}, "run_times": ["r²SCAN relaxation between two leads, in our DFT code (58 atoms): 12 s on one H200.", "r²SCAN relaxation of a bicrystal and its third vector, in our DFT code, 2 runs (88 to 176 atoms): 42 to 194 s each on 32 vCPUs (AMD EPYC, Intel Xeon).", "r²SCAN relaxation of a bicrystal and its third vector, in our DFT code, 2 runs (88 to 176 atoms): 11 s each on one H200.", "r²SCAN relaxation between two leads, in our DFT code, 3 runs (58 to 232 atoms): 59 to 260 s each on 32 vCPUs (AMD EPYC, Intel Xeon).", "r²SCAN transmission in our DFT code, 2 runs (86 to 344 atoms): 40 to 525 s each on one H100.", "PBEsol transmission in our DFT code (344 atoms): 362 s on one H100.", "LAK transmission in our DFT code (344 atoms): 565 s on one H100.", "PBEsol transmission in our DFT code, 3 runs (86 to 172 atoms): 914 to 2,336 s each on 32 vCPUs (AMD EPYC 9755, Intel Xeon).", "LAK transmission in our DFT code, 3 runs (86 to 172 atoms): 248 to 2,543 s each on 32 vCPUs (AMD EPYC, Intel Xeon).", "r²SCAN transmission in our DFT code, 2 runs (86 to 172 atoms): 1,118 to 1,796 s each on 32 vCPUs (AMD EPYC, Intel Xeon).", "r²SCAN relaxation of a bicrystal and its third vector, in our DFT code, 2 runs (44 atoms): 21 to 42 s each on 16 vCPUs (AMD EPYC)."]}